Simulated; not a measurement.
{"formula": "La2Mg3Ni2Ga", "space_group": "Cm", "property": "plasma frequency and Fermi velocity", "method": {"name": "r²SCAN", "program": "The DFT code and BoltzTraP2 26.3.1", "known_error": "In our tests on 28 metals, its plasma frequencies missed the measured ones by 13% in the median and were mostly too high, most of all in the magnets Fe and FeSn, at 1.7 and 2.6 times the measured."}, "notes": ["BoltzTraP2 interpolated the bands from 914 irreducible k-points. The sums over the Fermi surface are at 300 K, without spin–orbit coupling. The plasma frequency is Drude's, unscreened. All electrons are taken to have one mean free path λ, which isn't calculated. Correlations that make electrons heavier are left out."], "values": {"plasma_frequency_eV": 2.53, "rms_fermi_velocity_1e5_m_per_s": 3.49, "resistivity_times_mean_free_path_1e-16_ohm_m2": 28.7, "lowest_plasma_frequency_eV": 1.81, "highest_plasma_frequency_eV": 3.37, "resistivity_times_mean_free_path_along_best_axis_1e-16_ohm_m2": 17.6, "resistivity_times_mean_free_path_along_worst_axis_1e-16_ohm_m2": 49.9}, "structure": {"cell": {"a": 9.897, "b": 4.365, "c": 7.825, "beta": 90.47}, "sites": [["La", "2a", 0, 0, 0], ["La", "2a", 0.1049, 0, 0.5189], ["Mg", "2a", 0.3892, 0, 0.7051], ["Mg", "2a", 0.3918, 0, 0.3094], ["Mg", "2a", 0.7088, 0, 0.1988], ["Ni", "2a", 0.257, 0, 0.9916], ["Ni", "2a", 0.829, 0, 0.5225], ["Ga", "2a", 0.7095, 0, 0.8129]], "relaxed_in": "r²SCAN", "starting_structure": "a calculated one from the Open Quantum Materials Database"}, "ground_state": {"method": "r²SCAN", "program": "dft", "energy_above_hull_meV_per_atom": 10, "magnetic_order": "none"}, "notes_on_the_results": {"notes": ["The plasma frequency is 3.37 eV along b, 2.13 at 10° from c and 1.81 at 10° from the normal to the bc plane, with a root mean square of 2.53. On their own k-mesh, these sums have 0.42 states per eV and atom at the Fermi level.", "The resistivity times λ is 17.6 × 10⁻¹⁶ Ω m² along b, 36.4 at 8° from c and 49.9 at 8° from the normal to the bc plane, with a harmonic mean of 28.7."]}, "run_times": {"this_property": ["r²SCAN single point with band energies, 5 runs (8 atoms, 288 k-points): from 16 s (bands at 124 k-points) to 34 s (bands at 914 k-points) on 16 vCPUs (AMD EPYC), summing to 2.1 min.", "BoltzTraP2, band interpolation and Boltzmann transport, 3 runs (8 atoms, 6 bands): from 4 s (124 irreducible k-points) to 6 s (914 irreducible k-points) on 4 vCPUs (AMD EPYC), summing to 14 s.", "Together these used 34 vCPU-minutes."]}}